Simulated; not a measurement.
{"formula": "Ac2ZnTiO6", "space_group": "P4mm", "property": "band gap", "method": {"name": "HSE06, without phonons or spin–orbit coupling, but for the values that name the coupling", "program": "dft", "known_error": "In our tests on 25 oxides of early transition metals to which it gave 2 to 4 eV, HSE06 missed the measured gap, mostly an edge of absorption, by 0.4 eV on average, and was usually too wide."}, "notes": ["The change that spin–orbit coupling makes to the gap is from HSE06 made self-consistent with it."], "caution": "The crystal's structure or ground state is in some doubt; see the notes after the results.", "structure": {"cell": {"a": 5.662, "c": 3.987}, "sites": [["Zn", "1a", 0, 0, 0], ["Ac", "2c", 0.5, 0, 0.4889], ["Ti", "1b", 0.5, 0.5, 0.9888], ["O", "1a", 0, 0, 0.5027], ["O", "1b", 0.5, 0.5, 0.5047], ["O", "4d", 0.2611, 0.2611, 0.0086]], "relaxed_in": "r²SCAN", "starting_structure": "a calculated one from the Alexandria database"}, "values": {"band_gap_eV": 3.63, "gap_type": "indirect", "valence_top_at": "R", "conduction_bottom_at": "Γ", "least_direct_gap_eV": 4.47, "least_direct_gap_at": "R", "band_gap_with_spin_orbit_eV": 3.6, "least_direct_gap_with_spin_orbit_eV": 4.47}, "ground_state": {"method": "r²SCAN", "program": "dft", "energy_above_hull_meV_per_atom": 21, "band_gap_eV": 2.22, "band_gap_with_spin_orbit_eV": 2.21, "magnetic_order": "none"}, "notes_on_the_results": {"notes": ["The remaining notes are on the crystal's structure and ground state.", "The crystal's structure is within 0.1 Å of space group P4/mmm.", "The crystal lies 21 meV per atom above another structure of this formula, one from our own calculations in space group Fm-3m."]}, "run_times": {"this_property": ["HSE06 single point (10 atoms, 64 k-points): 14 s on 16 vCPUs (Intel Xeon).", "HSE06 single point with band energies (10 atoms, 45 k-points, bands at 1 k-point): 15 s on 16 vCPUs (Intel Xeon).", "HSE06+SOC single point with band energies (10 atoms, 45 k-points, bands at 1 k-point): 3.7 min on 32 vCPUs (Intel Xeon).", "Together these used 2.1 vCPU-hours."]}}